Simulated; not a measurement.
{"formula": "Ba3Sn2As4", "space_group": "P2_1/c", "property": "band gap", "method": {"name": "HSE06, without phonons or spin–orbit coupling, but for the values that name the coupling", "program": "dft", "known_error": "In our tests on 150 semiconductors to which it gave 1 to 4 eV, HSE06 missed the measured gap by 0.3 eV on average, and was up to about 1 eV too narrow in ionic ones."}, "notes": ["HSE06's band edges were sought on its k-mesh, at points where the ground state's bands lie at or near their edges, and where its own levels pointed to a narrower gap. So a place that symmetry doesn't fix is usually taken from those bands, and is only rough.", "Coordinates of k are in the reciprocal axes of the conventional cell."], "caution": "The crystal's structure or ground state is in some doubt; see the notes after the results.", "structure": {"cell": {"a": 8.075, "b": 19.899, "c": 7.948, "beta": 112.35}, "sites": [["Ba", "4e", 0.2116, 0.1827, 0.0083], ["Ba", "4e", 0.2588, 0.0646, 0.5122], ["Ba", "4e", 0.2623, 0.5604, 0.5068], ["Sn", "4e", 0.2097, 0.6231, 0.0239], ["Sn", "4e", 0.3154, 0.7416, 0.8996], ["As", "4e", 0.0004, 0.5539, 0.7496], ["As", "4e", 0.0357, 0.6827, 0.2153], ["As", "4e", 0.4881, 0.1999, 0.7852], ["As", "4e", 0.4978, 0.5645, 0.246]], "relaxed_in": "r²SCAN+rVV10", "starting_structure": "a measured one from the Crystallography Open Database"}, "values": {"band_gap_eV": 1.29, "gap_type": "indirect", "valence_top_at": "Γ", "conduction_bottom_at": "near k = (0.49, 0.08, −0.45)", "least_direct_gap_eV": 1.38, "least_direct_gap_at": "Γ", "band_gap_with_spin_orbit_eV": 1.27}, "ground_state": {"method": "r²SCAN+rVV10", "program": "dft", "energy_above_hull_meV_per_atom": 0, "band_gap_eV": 0.98, "band_gap_with_spin_orbit_eV": 0.95, "magnetic_order": "none"}, "notes_on_the_results": {"notes": ["HSE06 with spin–orbit coupling gave no result. By the plan of the DFT code, the quick way to the hybrid's levels with spin–orbit coupling needs more memory than this cell's run had here, and no run with more gave a result. Another build or program may need far less.", "The gap with spin–orbit coupling is HSE06's, less the 0.02 eV that the coupling takes from the gap in r²SCAN on this structure.", "The remaining notes are on the crystal's structure and ground state.", "Learned potentials relaxed some other structures of this formula and put them higher, and DFT didn't calculate them, so one may still be lower."]}, "run_times": {"this_property": ["HSE06 single point with band energies, 2 runs (36 atoms, 6 k-points): 53 s (bands at 1 k-point) and 1.9 min (bands at 7 k-points) on 32 vCPUs (AMD EPYC).", "The DFT code, check of an input that wasn't run, unfinished: 14 s on 32 vCPUs (AMD EPYC).", "r²SCAN single point (36 atoms, 8 k-points): 43 s on 4 vCPUs (AMD EPYC).", "r²SCAN single point (36 atoms, 48 k-points): 38 s on 16 vCPUs (AMD EPYC).", "r²SCAN single point with band energies, 4 runs (36 atoms, 8 k-points): from 28 s (bands at 17 k-points) to 61 s (bands at 44 k-points) on 16 vCPUs (AMD EPYC), summing to 2.7 min.", "r²SCAN+SOC single point with band energies (36 atoms, 8 k-points, with a search for the band edges over many further k-points): 86 s on 16 vCPUs (AMD EPYC).", "Together these used 3.0 vCPU-hours.", "Of these, the runs added for a study of the band edges with spin–orbit coupling (methods run: r²SCAN, r²SCAN+SOC) used 80 vCPU-minutes.", "A calculation may also rest on runs that weren't added for it."]}}